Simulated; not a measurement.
{"material": "amorphous SiO₂/largely crystalline HfO₂ with an oxide layer of 75% Po and 25% La", "family": "dipole layers between amorphous silica and largely crystalline hafnia", "design": {"dopant": "La", "codopant": "Po", "share": 75}, "added_cations_1e14_per_cm2": {"La": 1.81, "Po": 5.44}, "method": "Learned potentials made this structure. NEP89 quenched the two films, and PET-MAD relaxed them, and then, with every mass set to 25 u, melted the middle of the stack at 5000 K, held it at 3200 K for 4.5 ps, cooled it to 1400 K in 9 ps and then to 100 K, and relaxed it. r²SCAN at 500 eV (PAW, Γ point, dipole correction) then relaxed it for up to 12 steps, towards 0.12 eV/Å. Atoms tagged 0 stayed where the potentials put them, and those tagged 2 moved as one body. The undoped stacks' and crystalline oxides' values were calculated beforehand in the DFT code, with the same PAW files. A threshold shift is the vacuum step of a blank, which is the same stack with a layer of HfO₂, less this stack's.", "check_against_measurements": "This method missed its check: for six elements, differences between mean shifts were 0.32 V off, where 0.25 was allowed and predicting no change gives 0.44. That supports a large change's direction, and not its size. The other quantities are unchecked. No measured shift was compared for Po.", "limits": "There is no silicon channel, gate metal or fixed charge, and the layer was put at the interface by hand. The potentials have no explicit long-range electrostatics. PET-MAD's energies favour large dipoles more than r²SCAN's do, so it probably exaggerates differences between layers. The slab's free faces can set its gap. The melt's height is fixed by an assumed volume for each oxide, which the added thickness mostly repeats.", "note": "This is one small glass. Its step scatters from glass to glass by 0.6 to 1.2 V, depending on the layer, so only the mean of many is a prediction. A state's shares are as the DFT code divides it among the atoms, and another division would give other shares.", "zero_of_the_shifts": "The blank only adds HfO₂ to HfO₂, which should shift nothing, yet its vacuum step lies 0.26 ± 0.05 V from that of the stack with no layer, for an unknown cause. So the zero of these shifts is unsure by about that much, and those from the blank were mostly more negative than the measured ones.", "threshold_shift_of_all_cells_V": {"mean": -0.697, "standard_error": 0.066, "cells": 127, "mean_from_the_stack_with_no_layer": -0.438}, "r2SCAN": {"vacuum_step_hafnia_less_silica_eV": -0.632, "slab_gap_eV": 3.337, "highest_filled_state_shares": {"Si": 0.0, "O": 0.95, "Hf": 0.04, "Po": 0.0, "La": 0.01}, "lowest_empty_state_shares": {"Si": 0.05, "O": 0.5, "Hf": 0.0, "Po": 0.44, "La": 0.0}, "threshold_shift_V": -1.673, "largest_force_left_eV_per_angstrom": 0.108, "dopants": {"La": {"effective_coordination_number": 6.28, "oxygen_bond_angstrom": 2.429, "share_of_its_oxygens_on_Si": 0.18, "share_of_its_oxygens_on_Hf": 0.91}, "Po": {"effective_coordination_number": 3.55, "oxygen_bond_angstrom": 2.062, "share_of_its_oxygens_on_Si": 0.62, "share_of_its_oxygens_on_Hf": 0.29}}, "Si_O_Si_bridges": 38, "oxygens_on_one_Si": 20, "O_O_bonds": 0}, "structure_from_the_learned_potentials": {"cell_angstrom": [10.5, 10.5, 30.0], "elements": "Si O Si Si Si O O Si O O Si O O O O O Si O Si O O O O Si O Si Si O O O O Si O O O Si Si Si O O O Si Si Si Si O Si O O O O O O Si O O Si O O O O O O O O O Si O O Si O O Hf Hf O O O O Hf O Hf O O O O O O O Hf O O O O Hf Hf O O O Hf Hf O O Hf Hf O O O Hf O O O O O O O Hf Hf O Hf O O O O O O O O Hf O Hf O Hf Hf O O Hf O Hf O Hf O Hf Hf O O O Po O O O O O O Po Po La O O O La O O O Po Po Po O", "tags": "00010100000110000111010101100011010000111011011010101100001101001110101121222121112211121121222212212221221122112221221111221112121121122122111111111111111111111111111", "positions_angstrom": [[4.517, 4.554, 6.361], [3.075, 4.313, 7.054], [4.161, 9.939, 6.378], [4.977, 9.704, 11.233], [8.043, 7.101, 6.444], [2.958, 3.388, 11.285], [4.951, 3.144, 5.705], [3.866, 0.668, 8.859], [1.1, 3.578, 8.721], [8.564, 9.489, 8.81], [5.426, 1.963, 6.722], [8.918, 10.016, 14.093], [8.521, 4.294, 12.898], [9.339, 2.092, 8.449], [1.422, 2.11, 6.614], [8.844, 5.83, 5.847], [1.598, 0.598, 7.195], [2.506, 7.749, 13.483], [3.6, 4.704, 11.969], [6.466, 9.257, 10.633], [9.036, 8.365, 6.506], [2.979, 6.089, 11.384], [6.899, 2.22, 7.287], [9.993, 6.665, 16.846], [2.257, 0.732, 8.673], [2.676, 7.626, 11.855], [8.104, 9.38, 10.398], [7.51, 6.721, 7.941], [4.508, 1.939, 8.076], [8.569, 0.456, 6.552], [3.058, 6.101, 15.81], [8.914, 0.627, 12.879], [5.689, 4.797, 7.468], [0.659, 3.724, 12.718], [2.621, 10.382, 6.159], [6.006, 6.187, 8.24], [9.541, 4.578, 6.563], [8.461, 1.982, 7.068], [1.159, 8.005, 11.272], [5.73, 6.222, 9.805], [8.61, 0.092, 11.352], [9.264, 9.726, 7.342], [8.849, 2.641, 16.731], [10.2, 7.469, 11.781], [1.624, 3.633, 7.168], [4.379, 2.046, 14.108], [7.889, 3.195, 13.988], [5.227, 0.574, 5.907], [3.772, 8.609, 11.152], [0.638, 4.596, 6.304], [10.052, 7.661, 13.375], [5.017, 7.252, 7.519], [10.475, 1.102, 12.929], [3.913, 0.593, 13.625], [9.304, 4.631, 8.196], [4.519, 5.859, 5.37], [5.155, 7.275, 5.893], [0.322, 10.137, 7.387], [5.73, 2.55, 18.993], [5.499, 7.216, 12.768], [6.736, 7.377, 5.509], [6.196, 5.223, 19.443], [4.384, 8.617, 5.472], [4.37, 9.854, 8.018], [5.051, 10.288, 12.753], [9.682, 3.457, 10.645], [9.861, 4.378, 11.997], [8.979, 3.137, 6.046], [8.595, 6.486, 16.057], [10.008, 3.449, 9.081], [10.402, 2.598, 17.265], [6.503, 3.782, 14.511], [3.77, 2.804, 23.11], [2.088, 6.7, 20.472], [9.014, 1.393, 22.624], [3.772, 1.432, 24.584], [2.023, 3.922, 22.807], [3.787, 8.011, 20.917], [0.272, 2.808, 23.105], [7.345, 7.568, 20.887], [5.479, 1.208, 20.449], [1.295, 5.153, 19.558], [5.519, 1.394, 22.624], [3.768, 6.692, 24.555], [5.564, 6.309, 15.88], [0.393, 7.77, 16.03], [7.226, 0.131, 20.26], [2.026, 9.179, 22.796], [5.422, 6.723, 20.501], [0.433, 10.257, 16.541], [7.271, 4.253, 24.628], [0.246, 7.636, 20.995], [3.767, 4.25, 24.63], [0.274, 8.062, 23.076], [5.519, 5.4, 24.194], [9.019, 3.919, 22.813], [2.591, 0.768, 12.648], [3.777, 9.488, 24.614], [9.024, 0.138, 24.202], [0.529, 9.401, 18.414], [5.519, 3.92, 22.818], [0.273, 4.252, 24.623], [7.274, 8.059, 23.08], [4.564, 3.771, 14.989], [0.27, 6.692, 24.548], [5.516, 6.647, 22.602], [1.974, 2.576, 18.852], [9.096, 6.768, 20.355], [5.528, 9.177, 22.799], [2.023, 6.652, 22.598], [3.358, 10.263, 14.887], [4.186, 3.128, 16.762], [7.268, 1.434, 24.585], [0.275, 9.49, 24.614], [0.273, 1.433, 24.575], [9.13, 0.795, 20.563], [3.775, 8.06, 23.077], [7.268, 6.692, 24.556], [7.388, 3.625, 19.369], [3.58, 8.641, 16.94], [2.238, 0.075, 18.505], [8.976, 2.232, 19.288], [9.015, 6.648, 22.598], [7.278, 9.489, 24.619], [9.069, 4.856, 19.949], [3.77, 2.566, 20.943], [3.774, 0.044, 20.566], [2.022, 5.4, 24.186], [0.485, 10.443, 20.336], [7.268, 2.806, 23.111], [0.372, 2.532, 20.946], [7.282, 10.335, 18.037], [9.02, 5.4, 24.189], [3.771, 5.546, 20.539], [7.061, 8.779, 16.841], [5.526, 0.138, 24.203], [2.027, 1.396, 22.622], [0.165, 3.545, 19.129], [9.023, 9.177, 22.797], [2.026, 0.138, 24.2], [0.41, 5.329, 16.79], [2.131, 1.233, 20.418], [3.828, 9.157, 18.919], [5.325, 0.02, 18.552], [7.951, 1.28, 16.899], [5.298, 7.724, 18.799], [1.416, 2.029, 11.641], [9.099, 9.876, 18.87], [5.208, 4.476, 11.783], [8.05, 3.86, 17.47], [3.386, 4.781, 13.58], [10.104, 5.87, 11.489], [8.989, 3.011, 15.147], [4.064, 7.872, 15.177], [6.547, 6.016, 11.7], [3.878, 3.989, 18.885], [1.965, 8.033, 18.978], [9.72, 7.266, 18.369], [4.423, 0.481, 10.344], [2.16, 1.518, 16.551], [7.164, 2.607, 21.108], [8.898, 8.054, 10.956], [7.821, 1.788, 13.166], [6.91, 6.803, 17.253], [0.33, 9.271, 14.564], [1.45, 5.267, 14.854], [2.073, 3.468, 15.338]]}, "structure_after_r2SCAN": {"cell_angstrom": [10.5, 10.5, 30.0], "elements": "Si O Si Si Si O O Si O O Si O O O O O Si O Si O O O O Si O Si Si O O O O Si O O O Si Si Si O O O Si Si Si Si O Si O O O O O O Si O O Si O O O O O O O O O Si O O Si O O Hf Hf O O O O Hf O Hf O O O O O O O Hf O O O O Hf Hf O O O Hf Hf O O Hf Hf O O O Hf O O O O O O O Hf Hf O Hf O O O O O O O O Hf O Hf O Hf Hf O O Hf O Hf O Hf O Hf Hf O O O Po O O O O O O Po Po La O O O La O O O Po Po Po O", "tags": "00010100000110000111010101100011010000111011011010101100001101001110101121222121112211121121222212212221221122112221221111221112121121122122111111111111111111111111111", "positions_angstrom": [[4.517, 4.554, 6.361], [3.075, 4.313, 7.054], [4.161, 9.939, 6.378], [5.043, 9.617, 11.142], [8.043, 7.101, 6.444], [3.177, 3.309, 11.211], [4.951, 3.144, 5.705], [3.866, 0.668, 8.859], [1.1, 3.578, 8.721], [8.564, 9.489, 8.81], [5.426, 1.963, 6.722], [9.239, 9.964, 14.07], [8.713, 4.255, 12.913], [9.339, 2.092, 8.449], [1.422, 2.11, 6.614], [8.844, 5.83, 5.847], [1.598, 0.598, 7.195], [2.669, 7.651, 13.325], [3.828, 4.635, 11.862], [6.547, 9.206, 10.584], [9.036, 8.365, 6.506], [3.155, 5.985, 11.25], [6.899, 2.22, 7.287], [10.355, 6.479, 16.741], [2.257, 0.732, 8.673], [2.79, 7.516, 11.712], [8.18, 9.33, 10.399], [7.51, 6.721, 7.941], [4.508, 1.939, 8.076], [8.569, 0.456, 6.552], [3.38, 6.046, 15.732], [9.14, 0.552, 12.86], [5.689, 4.797, 7.468], [0.866, 3.732, 12.597], [2.621, 10.382, 6.159], [6.006, 6.187, 8.24], [9.541, 4.578, 6.563], [8.461, 1.982, 7.068], [1.275, 7.875, 11.104], [5.786, 6.234, 9.811], [8.72, 0.003, 11.365], [9.264, 9.726, 7.342], [9.317, 2.475, 16.634], [10.321, 7.404, 11.689], [1.624, 3.633, 7.168], [4.595, 1.886, 13.979], [8.154, 3.105, 13.987], [5.227, 0.574, 5.907], [3.872, 8.504, 10.983], [0.638, 4.596, 6.304], [10.259, 7.601, 13.273], [5.017, 7.252, 7.519], [10.669, 1.088, 12.753], [3.971, 0.494, 13.496], [9.304, 4.631, 8.196], [4.519, 5.859, 5.37], [5.155, 7.275, 5.893], [0.322, 10.137, 7.387], [6.289, 2.271, 18.901], [5.711, 7.155, 12.688], [6.736, 7.377, 5.509], [6.755, 4.99, 19.344], [4.384, 8.617, 5.472], [4.37, 9.854, 8.018], [5.094, 10.106, 12.692], [9.728, 3.394, 10.645], [10.007, 4.339, 11.963], [8.979, 3.137, 6.046], [8.973, 6.268, 15.948], [10.008, 3.449, 9.081], [10.887, 2.456, 17.122], [6.761, 3.655, 14.522], [4.332, 2.494, 23.018], [2.639, 6.445, 20.368], [9.575, 1.083, 22.533], [4.334, 1.122, 24.493], [2.584, 3.612, 22.716], [4.332, 7.748, 20.804], [0.833, 2.498, 23.014], [7.886, 7.301, 20.788], [6.027, 0.92, 20.368], [1.854, 4.898, 19.442], [6.08, 1.084, 22.532], [4.33, 6.382, 24.464], [5.964, 6.33, 15.569], [0.742, 7.584, 15.89], [7.781, -0.137, 20.163], [2.587, 8.869, 22.704], [5.966, 6.472, 20.41], [0.873, 10.041, 16.486], [7.832, 3.943, 24.537], [0.799, 7.358, 20.879], [4.329, 3.94, 24.539], [0.835, 7.752, 22.985], [6.08, 5.09, 24.102], [9.581, 3.609, 22.722], [2.732, 0.76, 12.45], [4.338, 9.178, 24.523], [9.585, -0.172, 24.11], [1.056, 9.144, 18.348], [6.08, 3.61, 22.727], [0.834, 3.942, 24.531], [7.835, 7.749, 22.989], [4.792, 3.598, 14.869], [0.831, 6.382, 24.456], [6.078, 6.337, 22.51], [2.475, 2.309, 18.775], [9.631, 6.493, 20.285], [6.089, 8.867, 22.707], [2.584, 6.342, 22.506], [3.303, 10.205, 14.725], [4.566, 2.977, 16.662], [7.829, 1.124, 24.494], [0.836, 9.18, 24.523], [0.834, 1.123, 24.484], [9.672, 0.558, 20.475], [4.336, 7.75, 22.986], [7.829, 6.382, 24.465], [7.923, 3.375, 19.301], [4.228, 8.597, 16.765], [2.75, -0.182, 18.408], [9.515, 1.975, 19.167], [9.576, 6.338, 22.507], [7.839, 9.179, 24.528], [9.621, 4.584, 19.889], [4.32, 2.271, 20.847], [4.303, -0.233, 20.464], [2.584, 5.09, 24.095], [1.024, 10.166, 20.258], [7.83, 2.496, 23.02], [0.901, 2.253, 20.856], [7.843, 10.142, 17.958], [9.582, 5.09, 24.097], [4.322, 5.294, 20.469], [7.626, 8.55, 16.818], [6.087, -0.172, 24.111], [2.588, 1.086, 22.531], [0.693, 3.302, 19.063], [9.584, 8.867, 22.705], [2.588, -0.172, 24.109], [0.808, 5.164, 16.676], [2.663, 0.952, 20.342], [4.36, 8.92, 18.807], [5.889, -0.26, 18.496], [8.473, 1.085, 16.772], [5.77, 7.411, 18.652], [1.569, 2.035, 11.496], [9.643, 9.656, 18.77], [5.448, 4.404, 11.679], [8.535, 3.67, 17.41], [3.684, 4.758, 13.472], [10.161, 5.81, 11.374], [9.346, 2.914, 15.054], [4.412, 7.72, 15.013], [6.726, 5.96, 11.612], [4.411, 3.701, 18.867], [2.519, 7.756, 18.827], [10.143, 7.03, 18.28], [4.484, 0.44, 10.313], [2.533, 1.348, 16.494], [7.738, 2.306, 21.01], [8.985, 7.989, 10.905], [8.044, 1.711, 13.156], [7.25, 6.6, 17.075], [0.638, 9.14, 14.51], [1.796, 5.158, 14.798], [2.485, 3.369, 15.206]]}, "run_times": ["melt and quench of 2 cells with the learned potential PET-MAD, 64 runs (167 atoms): 2,121 to 5,614 s each on 4 vCPUs (AMD EPYC, Intel Xeon).", "r²SCAN relaxation, 128 runs (167 atoms): 525 to 2,650 s each on 16 vCPUs (AMD EPYC, Intel Xeon).", "HSE06 single point, 4 runs (167 atoms): 605 to 1,013 s each on 16 vCPUs (AMD EPYC)."]}